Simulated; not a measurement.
{"formula": "GdInPo2", "space_group": "R-3m", "property": "magnetic ordering temperature, exchange couplings and magnons", "method": {"name": "r²SCAN+rVV10 fit to collinear orders' energies, with a classical Monte Carlo", "program": "The DFT code and UppASD 6.0.2", "known_error": "Our tests had too few crystals with such spins to give its error."}, "notes": ["These values belong to the calculated collinear order, which may well not be the real one, and another order would have others.", "The couplings are from the energies of collinear orders, with the relaxed crystal held. 14 runs were made, in cells of up to 16 atoms. The k-meshes have 36 to 100 points.", "The Curie–Weiss temperature is much rougher than an ordering temperature, and can have the wrong sign where couplings compete.", "With the same couplings, quantum spins S would have mean-field and Curie–Weiss temperatures (S + 1)/S times as large as these classical ones.", "The model leaves out the spins' dipolar energy, which matters where they order at a few kelvin.", "The values leave out spin–orbit coupling.", "The remaining notes are on the crystal's structure and ground state.", "Nearly all the compounds of Po from which the hull is built are copies of like elements' compounds, so a missing competing phase is likelier than usual.", "Without spin–orbit coupling, the gap in r²SCAN+rVV10 of a compound of Pb, Bi or Po can be far wider than the real one, as it is in PbTe and Bi₂Te₃.", "With spin–orbit coupling a gap in r²SCAN+rVV10 is usually too narrow, so it needn't be nearer the real one than the gap without.", "r²SCAN+rVV10 can choose the wrong magnetic order, or give one to a crystal that really has none."], "caution": "Some of these results are doubtful; see the notes after them.", "values": {"neel_temperature_K": null}, "structure": {"cell": {"a": 4.502, "c": 24.476}, "sites": [["Gd", "3a", 0, 0, 0], ["In", "3b", 0, 0, 0.5], ["Po", "6c", 0, 0, 0.2574]], "relaxed_in": "r²SCAN+rVV10", "starting_structure": "a guess, made by putting other elements into another crystal's structure, with its cell estimated from like compounds, by learned potentials and a fit to DFT's volumes"}, "ground_state": {"method": "r²SCAN+rVV10", "program": "dft", "energy_above_hull_meV_per_atom": 21, "magnetic_order": "antiferromagnetic"}, "notes_on_the_results": {"notes": ["The fit is too poor for any of the figures below to be given as a value. Such a misfit comes from couplings of more than two spins, from orbitals that are filled differently in different orders, or from longer couplings than could be fitted.", "They are fitted to E = −Σ J e·e over pairs of unit vectors, so a positive J favours parallel spins. There are 4 couplings, out to 9.0 Å, which take in those of longer bonds. Of the couplings, 2 are too small to tell from none, and taken as none. The fit misses the energies by 0.47 meV per spin, where those energies span 4.6 meV per spin. The spins are Gd 7.0 μB, by the orders' net moments.", "The chief couplings in meV, each with the first atom's number of such neighbours and how their spins lie: Gd–Gd −0.69 (6 at 4.50 Å, 67% opposed), −0.35 (6 at 8.56 Å, 33% opposed).", "All of one atom's couplings add up to: Gd +0.68 meV. In such a sum each counts as positive where it favours this order. In the model, parallel spins lie 3.5 meV per spin above this order, with the structure held.", "Cooled in UppASD, the model ends in a spiral or canted state, 0.78 meV per spin below this order. That gain is 69.9% of the cooled state's energy. In that state the Gd–Gd pairs at 4.50 Å that are parallel in this order have a mean cosine of −0.87, and the Gd–Gd pairs at 4.50 Å that are opposed in this order have a mean cosine of −0.25. The gain is under twice what the fit misses its own energies by, so it doesn't show which state is really lower.", "In a classical Monte Carlo (UppASD) the cooled state orders at 2.9 K, against 8.6 K in mean field. That state isn't the collinear order that was calculated. In one direction the order has next to no stiffness, so the Monte Carlo's figure depends much on the shape of the sample that was simulated, and isn't given as a value. The Curie–Weiss temperature is −24 K for these classical spins."]}, "run_times": {"this_property": ["r²SCAN+rVV10 single point, 6 runs (8 atoms, spin-polarised): from 86 s (72 k-points) to 2.1 min (80 k-points) on 4 vCPUs (Intel Xeon), summing to 10 min.", "r²SCAN+rVV10 single point, 8 runs (16 atoms, spin-polarised): from 62 s to 3.9 min (both of those: 48 k-points) on 16 vCPUs (Intel Xeon), summing to 14 min.", "UppASD, classical Heisenberg Monte Carlo temperature scan with the model's ground state (2 spins and 12 couplings per cell, supercells of some thousands of spins): 15 s on 16 vCPUs (Intel Xeon).", "Together these used 4.5 vCPU-hours."]}}